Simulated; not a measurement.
{"formula": "Fe6Ga", "space_group": "R-3m", "property": "orbital make-up of the electronic states", "method": {"name": "r²SCAN, with Löwdin's projections of the states", "program": "our DFT code", "known_error": "In our tests on 61 crystals, our DFT code and VASP agreed within 0.05 eV on a centre and 1 point on a share nine times in ten, but another choice of orbitals often changes a share by 10 to 60% of itself, and typically moves a centre by 0.1 eV, or by 0.3 for an early metal's d and 0.7 for a metal's p."}, "notes": ["Our DFT code projects the states on free atoms' orbitals, made orthogonal by Löwdin's method, and our own script averages over energy, so counts and shares are approximate.", "A shell's centre is the mean energy of the middle 80% of its filled states, over all its element's atoms, and its marks are the means around their 10% and 90% points. Its count includes its share of the bonds, so a formally empty shell has one too.", "Energies are from the Fermi level, and states are counted down to −12 eV, or −17 for Ga 4s and Ga 4p. A shell may have gaps between its marks, so its centre is a mean and needn't be a level. Weight in a distant band can pull a mark far out, and the centre too.", "Densities of states are of both spins, and are converged to about 5%, except beside narrow peaks and in dips. Those at the Fermi level are averaged over about 0.1 eV, so beside a steep edge they take in its tail.", "The rest of the states lies in shells that aren't named, such as most elements' outer s, or in no orbital, as between the atoms. Most metals' empty p shells aren't projected on, so their neighbours' counts and shares take in part of that weight.", "The remaining notes are on the crystal's structure and ground state.", "r²SCAN puts the magnetic metals Cr, Fe and Co too low in energy beside many of their compounds, so one that has been made can seem unstable, most of all where that element is among its competing phases.", "r²SCAN can give a metal moments that are too large, or that the real one lacks, and can choose the wrong order."], "structure": {"cell": {"a": 4.074, "c": 17.418}, "sites": [["Fe", "6c", 0, 0, 0.1444], ["Fe", "6c", 0, 0, 0.2828], ["Fe", "6c", 0, 0, 0.4275], ["Ga", "3a", 0, 0, 0]], "relaxed_in": "r²SCAN", "starting_structure": "a calculated one from the Alexandria database"}, "values": {"filled_shells": {"Fe 3d": {"electrons_per_atom": 6.8, "centre_eV": -2.4, "lower_mark_eV": -4.5, "upper_mark_eV": -0.8}, "Ga 4s": {"electrons_per_atom": 1.3, "centre_eV": -7.65, "lower_mark_eV": -9.5, "upper_mark_eV": -3.2}, "Ga 4p": {"electrons_per_atom": 2.9, "centre_eV": -3.82, "lower_mark_eV": -6.4, "upper_mark_eV": -1.1}}, "states_at_the_fermi_level_per_eV_per_atom": 0.44, "mean_states_per_eV_per_atom_in_ranges_from_the_fermi_level": {"−1.5 to 0 eV": 1.22, "−0.3 to 0 eV": 0.6, "0 to 0.3 eV": 0.38, "0 to 1.5 eV": 0.5}, "shares_at_the_fermi_level_percent": {"Fe 3d": 78, "Ga 4p": 7, "Ga 4s": 1, "the rest": 13}, "states_at_the_fermi_level_per_eV_per_atom_of_its_element": {"Fe 3d": 0.4, "Ga 4s": 0.044, "Ga 4p": 0.23}}, "ground_state": {"method": "r²SCAN", "program": "our DFT code", "energy_above_hull_meV_per_atom": 5, "magnetic_order": "ferromagnetic"}, "notes_on_the_results": {"notes": ["Within 1.5 eV of the Fermi level the density of states, per eV and atom and averaged over about 0.1 eV, is highest (1.93) at −1.15 eV. It stays above half of that from −2.28 to −0.73 eV, which reaches beyond those 1.5 eV. Within 1.5 eV of the Fermi level it is lowest (0.35) at +0.15 eV."]}, "run_times": {"this_property": ["Our DFT code, r²SCAN single point with density of states (7 atoms, 10×10×10 k-mesh, 19×19×19 k-mesh for the density of states, spin-polarised): 46 s on 16 vCPUs (AMD EPYC)."]}}